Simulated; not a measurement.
{"property": "energy of a planar fault", "host": "InAs", "host_structure": "zinc-blende", "fault": "antiphase boundary on (1 1 0)", "condition": "−2% of biaxial strain", "series": ["The antiphase boundary on (1 1 0) in zinc-blende InAs, by biaxial strain"], "definition": "The energy is the excess over the perfect crystal, for each unit of the fault's area. The two elements change places across the boundary, so that as built like atoms bond, as many of each. As it relaxed, its two sides moved 0.6 Å sideways from the ideal structure's. The strain lies in the fault's plane, and the crystal is free along the normal.", "method": "r²SCAN, with plane waves and PAW, in a periodic cell of 56 atoms with no vacuum, and two boundaries in its 61 Å. Its structure was searched for in the unstrained neutral crystal. The learned potential PET-MAD relaxed 4 shaken starts, and 4 in cells doubled in the plane. r²SCAN relaxed the ideal structure, the potential's lowest and a shake of the best, with the atoms and the cell's third vector free. No atom was added or removed. The best was then shaken and relaxed again with the biaxial strain, so a quite different form that this favours would be missed. The plane waves faded out smoothly about a cutoff of 390 eV, with Gaussian smearing of 0.01 eV, and energies are taken to zero width. It was relaxed on 6×5×1 k-points, and its energy is on 11×8×1. The DFT code's search for lower electronic states ran on each final structure, and included magnetic ones. HSE06, PBEsol and LDA repeated it as single points on r²SCAN's structures, at 300, 300 and 300 eV. The structures were scaled by 0.996 for PBEsol and 0.986 for LDA, which brings the pure host to that functional's own volume. HSE06 took the coarser mesh, and its energies add r²SCAN's change from that to the finer one. TASK gave band edges alone. There is no spin–orbit coupling, and no vibration or temperature. Neighbours are listed out to 3.23 Å, or to 1.22 times the nearest one's distance if that is more.", "known_errors": "Boundaries of this sort haven't been checked against measurements. Cells half as long again moved 14 faults' energies by 1.2 mJ/m² (0.5%) on average, and at most by 9 (2.5%). A search with about three times the starts changed none of 19 boundaries drawn at random. The effect of strain or of carriers hasn't been checked against measurements.", "fault_energy_mJ_per_m2": {"r2SCAN": 469, "HSE06": 463, "PBEsol": 388, "LDA": 393}, "agreement": "The methods agree on the sign. They span 81, or 19% of their mean size.", "band_edges": {"about": "These are one-electron levels of the repeated cell, with no exciton. Each shift is from the perfect crystal's edge, aligned by the atoms' potentials midway between faults, and a narrowing over the gap means that the bands overlap. r²SCAN looked for the edges at the crystal's valleys and along lines of the plane's zone, and the other functionals took its best k-points, which are in the cell's first two reciprocal vectors. A share is a level's within 4 Å of a fault's middle, where 29% of the atoms lie. A level that the fault binds weakly or repels depends on the faults' spacing. A shift away from the gap comes from the repetition, and a lone fault has none. Against 12 measured falls of an exciton's energy at stacking faults, HSE06's narrowing had a median error of 23% (0.03 eV). It was within 15% for six of seven faults in 4H-SiC and 78% too large for the (4,1) fault, and 31 to 52% too small in GaN, ZnO and GaAs. Other boundaries' levels weren't checked. Cells half as long again moved five narrowings by 0.02 eV (14%) on average, and more than doubled 3C-SiC's, which is polar.", "HSE06": {"perfect_gap_eV": 0.396, "narrowing_eV": 0.186, "last_filled_level": {"shift_eV": 0.153, "share_near_a_fault": 0.57, "k_in_the_plane": [0.025, 0.0]}, "first_empty_level": {"shift_eV": -0.034, "share_near_a_fault": 0.27, "k_in_the_plane": [0.0, 0.0]}}, "r2SCAN": {"perfect_gap_eV": 0.134, "narrowing_eV": 0.136, "last_filled_level": {"shift_eV": 0.131, "share_near_a_fault": 0.56, "k_in_the_plane": [0.025, 0.0]}, "first_empty_level": {"shift_eV": -0.005, "share_near_a_fault": 0.55, "k_in_the_plane": [0.0, 0.0]}}, "TASK": {"perfect_gap_eV": 0.717, "narrowing_eV": 0.276, "last_filled_level": {"shift_eV": 0.217, "share_near_a_fault": 0.6, "k_in_the_plane": [0.0, 0.0]}, "first_empty_level": {"shift_eV": -0.058, "share_near_a_fault": 0.3, "k_in_the_plane": [0.0, 0.0]}}, "agreement_on_the_narrowing": "The methods agree on the sign. They span 0.14, or 70% of their mean size."}, "at_the_fault_r2SCAN": {"energy_for_each_cell_of_the_plane_meV": 742.4, "area_of_that_cell_ang2": 25.35, "on_the_coarser_mesh_mJ_per_m2": 468, "expansion_along_the_normal_ang": 0.041, "nearest_inequivalent_atoms": [{"element": "As", "height_ang": -5.46, "neighbours_ang": "2 In at 2.614, 1 In at 2.642, 1 In at 2.650", "bader_charge_e": -0.84}, {"element": "As", "height_ang": -3.35, "neighbours_ang": "2 In at 2.611, 1 In at 2.624, 1 In at 2.631", "bader_charge_e": -0.85}, {"element": "In", "height_ang": -3.27, "neighbours_ang": "2 As at 2.611, 1 As at 2.650, 1 As at 2.689", "bader_charge_e": 0.84}, {"element": "As", "height_ang": -1.1, "neighbours_ang": "1 As at 2.450, 2 In at 2.641, 1 In at 2.689", "bader_charge_e": -0.58}, {"element": "In", "height_ang": -1.05, "neighbours_ang": "1 As at 2.631, 2 As at 2.641, 1 In at 2.746", "bader_charge_e": 0.59}]}, "perfect_crystal_r2SCAN": {"space_group": "F-43m (216)", "unstrained_cell_to_which_the_indices_refer": {"a_ang": 6.109, "b_ang": 6.109, "c_ang": 6.109, "alpha": 90.0, "beta": 90.0, "gamma": 90.0}, "bulk_modulus_at_fixed_shape_and_sites_GPa": 57, "unstrained_gap_eV": 0.09, "stress_xx_yy_zz_GPa_tension_positive": [-2.7, -1.9, 0.0], "atoms": [{"element": "In", "neighbours_ang": "2 As at 2.614, 2 As at 2.634", "bader_charge_e": 0.85}, {"element": "As", "neighbours_ang": "2 In at 2.614, 2 In at 2.634", "bader_charge_e": -0.85}]}, "structure_r2SCAN": {"space_group": "Pnnm (58)", "cell_ang": [[4.233, 0.0, 0.0], [0.0, 5.987, 0.0], [0.0, 0.0, 61.466]], "atoms_ang": ["In 2.117 3.283 1.051", "As 0.000 4.817 1.069", "In 0.000 0.288 3.264", "As 2.117 1.822 3.242", "In 2.117 3.284 5.429", "As 0.000 4.818 5.461", "In 0.000 0.286 7.664", "As 2.117 1.819 7.615", "In 2.117 3.284 9.793", "As 0.000 4.816 9.868", "In 0.000 0.311 12.064", "As 2.117 1.837 11.982", "In 2.117 3.127 14.276", "As 0.000 4.705 14.230", "As 0.000 -0.209 16.432", "In 2.117 1.370 16.386", "As 2.117 2.659 18.679", "In 0.000 4.185 18.597", "As 0.000 -0.320 20.793", "In 2.117 1.213 20.869", "As 2.117 2.678 23.046", "In 0.000 4.211 22.997", "As 0.000 -0.321 25.201", "In 2.117 1.212 25.232", "As 2.117 2.674 27.419", "In 0.000 4.208 27.397", "As 0.000 -0.321 29.593", "In 2.117 1.213 29.610", "As 2.117 2.673 31.802", "In 0.000 4.206 31.784", "As 0.000 -0.319 33.976", "In 2.117 1.214 33.998", "As 2.117 2.672 36.194", "In 0.000 4.206 36.162", "As 0.000 -0.316 38.348", "In 2.117 1.217 38.397", "As 2.117 2.674 40.601", "In 0.000 4.206 40.526", "As 0.000 -0.335 42.715", "In 2.117 1.191 42.798", "As 2.117 2.785 44.963", "In 0.000 4.363 45.009", "In 0.000 0.133 47.119", "As 2.117 1.711 47.165", "In 2.117 3.305 49.330", "As 0.000 4.831 49.412", "In 0.000 0.290 51.602", "As 2.117 1.823 51.527", "In 2.117 3.279 53.731", "As 0.000 4.812 53.779", "In 0.000 0.290 55.966", "As 2.117 1.824 55.934", "In 2.117 3.282 58.130", "As 0.000 4.815 58.152", "In 0.000 0.290 60.343", "As 2.117 1.823 60.326"]}, "run_times": ["r²SCAN relaxation of the perfect crystal, in the DFT code (2 atoms): 10 s on 8 vCPUs (AMD EPYC).", "a search of a boundary's structures on the learned potential PET-MAD (56 atoms): 46 s on 16 vCPUs (AMD EPYC).", "r²SCAN relaxation of a fault, with single points of it and of the perfect crystal, in the DFT code (56 atoms): 1,169 s on 16 vCPUs (AMD EPYC).", "r²SCAN relaxation of a fault under its strain or carriers, with single points of it and of the perfect crystal, in the DFT code (56 atoms): 1,404 s on 16 vCPUs (Intel Xeon).", "HSE06 single points on r²SCAN's structures, in the DFT code (56 atoms): 2,002 s on 16 vCPUs (Intel Xeon).", "PBEsol search for the perfect crystal's volume, in the DFT code (2 atoms): 4 s on 8 vCPUs (AMD EPYC).", "PBEsol single points on r²SCAN's structures, in the DFT code (56 atoms): 512 s on 16 vCPUs (Intel Xeon).", "LDA search for the perfect crystal's volume, in the DFT code (2 atoms): 4 s on 8 vCPUs (AMD EPYC).", "LDA single points on r²SCAN's structures, in the DFT code (56 atoms): 155 s on 16 vCPUs (AMD EPYC).", "TASK single points on r²SCAN's structures, in the DFT code (56 atoms): 377 s on 32 vCPUs (Intel Xeon)."]}